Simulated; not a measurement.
{"formula": "Al", "space_group": "Fm-3m", "property": "sound speeds, the Debye temperature, and rough estimates of the thermal conductivity", "method": {"name": "Christoffel's equation for sound, starting from the crystal as relaxed in optB88-vdW", "program": "VASP 6.6.1", "run_in": "optB88-vdW", "by_quantity": ["Debye temperature, longitudinal speed of sound, transverse speed of sound: optB88-vdW, from the elastic constants"], "in_general": "The elastic constants, from strained cells in the ground state's own method, give the speeds and the Debye temperature. Cahill's model gives the conductivity of a glass, and Slack's formula a rough one for the crystal, with no scattering calculated and the anharmonicity guessed from Poisson's ratio. In our test on 51 measured crystals, with r²SCAN's elastic constants, Slack's was typically off by a factor of 2.6, either way. The ground state's own program gives the stresses. Our own scripts fit the elastic constants to them, and apply the published formulas."}, "structure": {"cell": {"a": 4.054}, "sites": [["Al", "4a", 0, 0, 0]], "relaxed_in": "optB88-vdW", "starting_structure": "a measured one from the Crystallography Open Database"}, "values": {"longitudinal_sound_speed_of_a_polycrystal_in_km/s": 6.09, "shear_sound_speed_of_a_polycrystal_in_km/s": 2.89, "Debye_mean_of_the_sound_speeds_in_km/s": 3.25, "highest_sound_speed_in_any_direction_in_km/s": 6.11, "lowest_sound_speed_in_any_direction_in_km/s": 2.84, "acoustic_impedance_of_a_polycrystal_in_MRayl": 16.4, "Debye_temperature_from_the_elastic_constants_in_K": 379, "least_lattice_thermal_conductivity_at_300_K_by_Cahill's_model_in_W/(m_K)": 0.89, "lattice_thermal_conductivity_at_300_K_by_Slack's_formula_in_W/(m_K)": null}, "notes_on_the_results": {"notes": ["Sound, from the elastic constants by VASP's optB88-vdW: in a polycrystal 6.09 km/s lengthwise and 2.89 in shear, from a bulk modulus of 69.8 GPa, a shear modulus of 22.5 GPa and a density of 2.69 g/cm³. Its acoustic impedance is 16.4 MRayl.", "The three waves' speeds in km/s are 6.06, 2.92 and 2.92 along a. Over all directions they range from 2.84 to 6.11.", "Debye temperature: 379 K, from a mean speed of 3.25 km/s, which is over the single crystal's directions and weights the slowest waves most.", "Cahill's model gives 0.89 W/(m K) at 300 K for the conductivity that its lattice would have as a glass, which is roughly the least that it could have.", "In optB88-vdW it is a metal, whose electrons carry and scatter heat, so Slack's estimate is left out."]}, "run_times": {"this_calculation": ["The learned potential PET-OMat, finite-difference Hessian to precondition DFT's relaxation, 2 runs (1 atom): 1 s each on 4 vCPUs (AMD EPYC).", "VASP, optB88-vdW relaxation in a fixed cell for the elastic constants, 2 runs (1 atom, 28×28×28 k-mesh, 1 step): 28 to 37 s each on 16 vCPUs (AMD EPYC).", "Together these used 17 vCPU-minutes."]}}